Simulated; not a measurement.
{"formula": "Sr2Nb2O7", "space_group": "Cmcm", "property": "core-level shift in X-ray photoemission", "of": {"line": "Sr 3d", "reference": "strontium, in space group 225"}, "method": {"name": "r²SCAN without spin–orbit coupling, with a core electron taken out of one atom in a supercell of 132 atoms, and the valence electrons relaxed (ΔSCF). Our own script subtracts the reference crystal's result", "program": "VASP 6.6.1, with our DFT code and pydefect 0.10.1 for a charged supercell's images", "known_error": "In our tests on 16 lines of oxides with a gap, 11 shifts were 0.4 to 1.5 eV above the measured ones, by 1.1 on average, and the others, which were Ti's and those of the narrow-gap Bi₂O₂Se, were up to 0.8 below them."}, "notes": ["The hole leaves the supercell charged. The screening part includes a correction of +0.36 eV for its periodic images, with the electrons' permittivity of 4.2 to 4.7 that our DFT code gives in r²SCAN.", "Counted from the valence band's top, as the known error's measurements of such crystals are too, a shift tells as much of that top as of the atom's charge. Counted from the Fermi level, as most spectra are, the line would lie higher by up to that top's real distance from the conduction band. The top is r²SCAN's, whose error differs between kinds of state, so a small shift between two crystals with unlike tops may be the functional's.", "The sites of Sr are numbered as the structure lists them, and a value without a site is the mean over its atoms.", "A positive shift is a higher binding energy than the reference's. The initial-state part is from the level's depth in the ground state, and the screening part is positive where the hole is screened less well than in the reference. Satellites, vibrations and surfaces are left out.", "The level's depth is from the crystal's own cell, and the screening part from two runs of the supercell with the same settings, with the hole and without. There the hole's atom is a species of its own, and the others may have softer PAW files.", "The reference was calculated at its measured structure.", "The remaining notes are on the crystal's structure and ground state.", "The gap in r²SCAN is typically 20 to 30% too narrow, by our tests."], "values": {"binding_energy_from_the_valence_band_top_eV": 131.38, "binding_energy_shift_eV": -2.82, "initial_state_part_eV": -4.53, "screening_part_eV": 1.71, "binding_energy_from_the_valence_band_top_by_site_eV": {"Sr1": 131.26, "Sr2": 131.5}, "binding_energy_shift_by_site_eV": {"Sr1": -2.94, "Sr2": -2.7}, "initial_state_part_by_site_eV": {"Sr1": -4.72, "Sr2": -4.35}, "screening_part_by_site_eV": {"Sr1": 1.77, "Sr2": 1.65}, "counted_from": "the valence band's top", "reference_counted_from": "the Fermi level"}, "structure": {"cell": {"a": 3.968, "b": 27.192, "c": 5.706}, "sites": [["Sr", "4c", 0, 0.2881, 0.25], ["Sr", "4c", 0, 0.5528, 0.25], ["Nb", "4c", 0, 0.1608, 0.25], ["Nb", "4c", 0, 0.9444, 0.25], ["O", "4a", 0, 0, 0], ["O", "4c", 0, 0.4528, 0.25], ["O", "4c", 0, 0.6504, 0.25], ["O", "8f", 0, 0.0997, 0.0071], ["O", "8f", 0, 0.2072, 0.0117]], "relaxed_in": "r²SCAN", "starting_structure": "a guess, made by putting other elements into another crystal's structure, and relaxing or resizing it with learned potentials"}, "ground_state": {"method": "r²SCAN", "program": "our DFT code", "energy_above_hull_meV_per_atom": 6, "magnetic_order": "none"}, "notes_on_the_results": {"notes": ["The remaining notes are on the crystal's structure and ground state.", "The crystal lies 6 meV per atom above another structure of this formula, in space group Pna2_1."]}, "run_times": {"this_property": ["Our DFT code, r²SCAN DFPT permittivity and Born charges with their ground state (22 atoms, 80 k-points, further k-points of its own for the field's response): 28 s on 16 vCPUs (AMD EPYC).", "pydefect, image-charge correction: 2 s on 4 vCPUs (AMD EPYC).", "Its runs, timed or not, include those on its reference."]}}